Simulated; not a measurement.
{"formula": "Pd", "space_group": "Fm-3m", "property": "plasma frequency and Fermi velocity", "method": {"name": "r²SCAN", "program": "The DFT code and BoltzTraP2 26.3.1", "known_error": "In our tests on 28 metals, its plasma frequencies missed the measured ones by 13% in the median and were mostly too high, most of all in the magnets Fe and FeSn, at 1.7 and 2.6 times the measured."}, "notes": ["BoltzTraP2 interpolated the bands from 413 irreducible k-points. The sums over the Fermi surface are at 300 K, without spin–orbit coupling. The plasma frequency is Drude's, unscreened. All electrons are taken to have one mean free path λ, which isn't calculated. Correlations that make electrons heavier are left out.", "These are the figures of the magnetic order that is given, and can change much with that order."], "caution": "The crystal's structure or ground state is in some doubt; see the notes after the results.", "structure": {"cell": {"a": 3.912}, "sites": [["Pd", "4a", 0, 0, 0]], "relaxed_in": "r²SCAN", "starting_structure": "a calculated one from the Open Quantum Materials Database"}, "values": {"plasma_frequency_eV": 7.51, "rms_fermi_velocity_1e5_m_per_s": 4.83, "resistivity_times_mean_free_path_1e-16_ohm_m2": 5.35, "spin_polarisation_of_current_percent": -20}, "measured": ["Measured: plasma energy 6.5 eV (crystalline, Drude fit).", "Measured: plasma energy 5.46 eV (Drude fit by eye to infrared optical constants)."], "ground_state": {"method": "r²SCAN", "program": "dft", "energy_above_hull_meV_per_atom": 0, "magnetic_order": "ferromagnetic"}, "notes_on_the_results": {"notes": ["The mean plasma frequency is 4.75 eV for the majority spin and 5.82 eV for the minority spin, which add in squares. In these sums the two spins have 0.11 and 1.27 states per eV and atom, with root-mean-square velocities of 10.7 and 3.91 × 10⁵ m/s. With one relaxation time, the current's spin polarisation is 20%, in favour of the minority spin.", "The remaining notes are on the crystal's structure and ground state.", "The crystal's relaxation began in space group R-3m with 1 atom in the primitive cell, and ended within 0.03 Å of the higher symmetry of space group Fm-3m.", "Learned potentials relaxed some other structures of this formula and put them higher, and DFT didn't calculate them, so one may still be lower.", "DFT often gives a metal weak moments that the real one lacks, so this one's may not be real."]}, "run_times": {"this_property": ["r²SCAN single point with band energies, 3 runs (1 atom, 24×24×24 k-mesh, spin-polarised): from 17 s (bands at 165 k-points) to 20 s (bands at 320 k-points) on 4 vCPUs (AMD EPYC), summing to 55 s.", "BoltzTraP2, band interpolation and Boltzmann transport, 2 runs (1 atom, 8 bands): 18 s (165 irreducible k-points) and 19 s (413 irreducible k-points) on 4 vCPUs (Intel Xeon).", "Together these used 6.1 vCPU-minutes."]}}